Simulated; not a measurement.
{"formula": "Nb3TeI7", "space_group": "P3m1", "property": "effective masses", "method": {"name": "r²SCAN+rVV10 without spin–orbit coupling or phonons, as the bare bands' conductivity masses, averaged over each edge's carriers at 300 K", "program": "The DFT code and BoltzTraP2 26.3.1"}, "notes": ["A carrier's mass is the harmonic mean over directions.", "The distance to the next band is the least at one k-point, among the states within 0.1 eV of the edge.", "Spin–orbit coupling on its heavy atoms can change the masses markedly.", "Spin–orbit coupling splits a degenerate valence top, and can make the holes' density-of-states mass lighter."], "caution": "Some of these results are doubtful; see the notes after them.", "values": {"electron_mass_mₑ": 1.2, "electron_masses_by_direction_mₑ": {"in the ab plane": 2.1, "along c": 0.69}, "electron_density_of_states_mass_mₑ": 1.2, "effective_density_of_conduction_states_at_300_K_per_cm3": 3.3e+19, "conduction_bottom_at": "Γ", "distance_to_the_next_conduction_band_eV": 0.79, "hole_mass_mₑ": 4.5, "hole_masses_by_direction_mₑ": {"in the ab plane": 5.3, "along c": 3.5}, "hole_density_of_states_mass_mₑ": 7.3, "effective_density_of_valence_states_at_300_K_per_cm3": 4.9e+20, "valence_top_at": "Γ", "distance_to_the_next_valence_band_eV": 0.0}, "structure": {"cell": {"a": 7.67, "c": 6.949}, "sites": [["Nb", "3d", 0.132, 0.868, 0], ["Te", "1a", 0, 0, 0.2971], ["I", "1b", "1/3", "2/3", 0.7865], ["I", "3d", 0.5012, 0.4988, 0.2229], ["I", "3d", 0.8309, 0.1691, 0.7363]], "relaxed_in": "r²SCAN+rVV10", "starting_structure": "a calculated one from the Materials Project"}, "ground_state": {"method": "r²SCAN+rVV10", "program": "dft", "energy_above_hull_meV_per_atom": 0, "magnetic_order": "none"}, "notes_on_the_results": {"notes": ["Two bands meet at the valence top.", "The gap of these bands, 0.62 eV, is well under HSE06's with spin–orbit coupling, 1.08, so their edges may be other states than the real ones, or have other shapes.", "The remaining notes are on the crystal's structure and ground state.", "At its size, the gap in r²SCAN+rVV10 is typically 20 to 40% too narrow, by our tests, and can be under half the real one."], "on_the_method": {"known_error": "We have no test on bands as narrow as its holes', whose masses depend strongly on the functional, and whose real carriers often hop as small polarons."}}, "run_times": {"this_property": ["r²SCAN+rVV10 single point with band energies, 5 runs (11 atoms, 80 k-points): from 10 s (bands at 27 k-points) to 48 s (bands at 320 k-points) on 16 vCPUs (AMD EPYC), summing to 2.7 min.", "BoltzTraP2, band interpolation and Boltzmann transport (11 atoms, 4 bands, 253 irreducible k-points): 4 s on 4 vCPUs (AMD EPYC).", "Together these used 43 vCPU-minutes."]}}